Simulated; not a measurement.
{"formula": "C2H6O6S2Zn", "space_group": "Cc", "property": "band gap", "method": {"name": "HSE06, without phonons or spin–orbit coupling, but for the values that name the coupling", "program": "dft", "known_error": "In our tests on crystals other than halides to which it gave 4 to 6 eV, HSE06 missed 14 measured band gaps by 0.4 eV on average, nearly always too narrow, and 28 edges of absorption by as much, either way."}, "notes": ["Coordinates of k are in the reciprocal axes of the conventional cell."], "values": {"band_gap_eV": 5.46, "gap_type": "indirect", "valence_top_at": "zone-boundary point k = (0, 1, 0)", "conduction_bottom_at": "Γ", "least_direct_gap_eV": 5.5, "least_direct_gap_at": "Γ", "band_gap_with_spin_orbit_eV": 5.46}, "structure": {"cell": {"a": 8.193, "b": 10.622, "c": 8.871, "beta": 117.08}, "sites": [["Zn", "4a", -0.0057, 0.1436, -0.003], ["H", "4a", 0.0808, 0.1627, 0.5879], ["H", "4a", 0.0684, 0.4407, 0.846], ["H", "4a", 0.0736, 0.4454, 0.6467], ["H", "4a", 0.2385, 0.2371, 0.7817], ["H", "4a", 0.3801, 0.4506, 0.7863], ["H", "4a", 0.3568, 0.3073, 0.1706], ["C", "4a", 0.1228, 0.1726, 0.7228], ["C", "4a", 0.1345, 0.4825, 0.7755], ["O", "4a", 0.0342, 0.0631, 0.2198], ["O", "4a", 0.1202, 0.3088, 0.1116], ["O", "4a", 0.2062, 0.0441, 0.994], ["O", "4a", 0.2355, 0.3017, 0.4255], ["O", "4a", 0.3242, 0.4644, 0.8637], ["O", "4a", 0.4813, 0.2877, 0.2593], ["S", "4a", 0.0795, 0.3477, 0.2595], ["S", "4a", 0.2058, 0.0179, 0.8247]], "relaxed_in": "r²SCAN+rVV10", "starting_structure": "a measured one from the Crystallography Open Database"}, "ground_state": {"method": "r²SCAN+rVV10", "program": "dft", "energy_above_hull_meV_per_atom": 247, "band_gap_eV": 4.28, "magnetic_order": "none"}, "notes_on_the_results": {"notes": ["Spin–orbit coupling doesn't change the gap in r²SCAN on this structure, and so is taken not to change HSE06's."]}, "run_times": {"this_property": ["HSE06 single point with band energies (34 atoms, 20 k-points, bands at 3 k-points): 31 s on 16 vCPUs (AMD EPYC).", "r²SCAN single point (34 atoms, 30 k-points): 17 s on 4 vCPUs (AMD EPYC).", "r²SCAN single point (34 atoms, 128 k-points): 14 s on 16 vCPUs (AMD EPYC).", "r²SCAN single point with band energies, 2 runs (34 atoms, 30 k-points): 9 s (bands at 10 k-points) and 19 s (bands at 76 k-points) on 16 vCPUs (AMD EPYC).", "r²SCAN+SOC single point with band energies (34 atoms, 30 k-points, with a search for the band edges over many further k-points): 89 s on 16 vCPUs (AMD EPYC).", "Together these used 44 vCPU-minutes.", "Of these, the runs added for a study of the band edges with spin–orbit coupling (methods run: r²SCAN, r²SCAN+SOC) used 36 vCPU-minutes.", "A calculation may also rest on runs that weren't added for it."]}}